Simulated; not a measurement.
{"formula": "Ta5RuRh4", "space_group": "P4/mmm", "property": "plasma frequency and Fermi velocity", "method": {"name": "r²SCAN", "program": "The DFT code and BoltzTraP2 26.3.1", "known_error": "In our tests on 28 metals, its plasma frequencies missed the measured ones by 13% in the median and were mostly too high, most of all in the magnets Fe and FeSn, at 1.7 and 2.6 times the measured."}, "notes": ["BoltzTraP2 interpolated the bands from 867 irreducible k-points. The sums over the Fermi surface are at 300 K, without spin–orbit coupling. The plasma frequency is Drude's, unscreened. All electrons are taken to have one mean free path λ, which isn't calculated. Correlations that make electrons heavier are left out."], "structure": {"cell": {"a": 2.894, "c": 18.708}, "sites": [["Ta", "1a", 0, 0, 0], ["Ta", "2g", 0, 0, 0.2018], ["Ta", "2g", 0, 0, 0.4042], ["Ru", "1d", 0.5, 0.5, 0.5], ["Rh", "2h", 0.5, 0.5, 0.1011], ["Rh", "2h", 0.5, 0.5, 0.3033]], "relaxed_in": "r²SCAN", "starting_structure": "a calculated one from the Alexandria database"}, "values": {"plasma_frequency_eV": 6.19, "rms_fermi_velocity_1e5_m_per_s": 5.36, "resistivity_times_mean_free_path_1e-16_ohm_m2": 7.4, "lowest_plasma_frequency_eV": 5.12, "highest_plasma_frequency_eV": 6.66, "resistivity_times_mean_free_path_along_best_axis_1e-16_ohm_m2": 6.42, "resistivity_times_mean_free_path_along_worst_axis_1e-16_ohm_m2": 10.7}, "ground_state": {"method": "r²SCAN", "program": "dft", "energy_above_hull_meV_per_atom": 58, "magnetic_order": "none"}, "notes_on_the_results": {"notes": ["The plasma frequency is 6.66 eV in the ab plane and 5.12 along c, with a root mean square of 6.19. On their own k-mesh, these sums have 0.80 states per eV and atom at the Fermi level.", "The resistivity times λ is 6.42 × 10⁻¹⁶ Ω m² in the ab plane and 10.7 along c, with a harmonic mean of 7.40."]}, "run_times": {"this_property": ["r²SCAN single point with band energies (10 atoms, 392 k-points, bands at 63 k-points): 22 s on 4 vCPUs (AMD EPYC).", "r²SCAN single point with band energies, 6 runs (10 atoms, 392 k-points): from 11 s (bands at 155 k-points) to 35 s (bands at 867 k-points) on 16 vCPUs (AMD EPYC), summing to 2.1 min.", "BoltzTraP2, band interpolation and Boltzmann transport, 4 runs (10 atoms, 15 bands): from 8 s (63 irreducible k-points) to 23 s (867 irreducible k-points) on 4 vCPUs (AMD EPYC), summing to 57 s.", "Together these used 39 vCPU-minutes."]}}